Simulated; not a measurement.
{"formula": "Eu9MgB20O41S2", "space_group": "P6_3/m", "property": "a calculation that gave no result", "of": "relaxed structure and ground state", "method": {"name": "PBE0", "program": "dft", "in_general": "The crystal is relaxed with density functional theory in a plane-wave PAW code, using PBE0, a hybrid functional with a quarter of exact exchange, with spin. DFT starts from a learned potential's guess (PET-MAD or PET-OMat) where that lies near the starting structure, and from the starting structure too where the guess goes far. A few collinear magnetic orders are tried wherever a moment survives, and the relaxation keeps the starting symmetry unless such an order lowers it. All this is at 0 K, for perfectly ordered crystals, without zero-point energy, spin–orbit coupling, a Hubbard U or long-range dispersion forces. Here r²SCAN relaxes each crystal first and searches its magnetic orders. PBE0 then relaxes it again on a coarser k-mesh, and its energy is corrected to the usual mesh by the change that r²SCAN shows between the two. In HSE06, where we tested it, that leaves an error of about 2 meV per atom in an insulator, and up to 20 in a metal. Where both functionals give a crystal no moments and a gap of over 0.15 eV, and r²SCAN shows that the coarser mesh displaces its structure, that is corrected in the same way."}, "notes": ["Its times may leave out other runs that it had begun."], "structure": {"relaxed_in": null, "starting_structure": "a measured one from the Crystallography Open Database", "before_relaxation": {"space_group": "P6_3/m", "cell": {"a": 8.271, "c": 24.919}, "sites": [["Eu", "6h", 0.0898, 0.3155, 0.25], ["Eu", "12i", 0.1081, 0.7729, 0.6038], ["Mg", "2b", 0, 0, 0], ["B", "4f", "1/3", "2/3", 0.5313], ["B", "12i", 0.1357, 0.5019, 0.6999], ["B", "12i", 0.1386, 0.7328, 0.0377], ["B", "12i", 0.1447, 0.628, 0.1318], ["O", "4f", "1/3", "2/3", 0.5886], ["O", "6h", 0.4254, 0.3911, 0.25], ["O", "12i", 0.0259, 0.3968, 0.6538], ["O", "12i", 0.0858, 0.8592, 0.0527], ["O", "12i", 0.1127, 0.5926, 0.0728], ["O", "12i", 0.1796, 0.6971, 0.6939], ["O", "12i", 0.1845, 0.4806, 0.1484], ["O", "12i", 0.2042, 0.734, 0.5132], ["S", "4e", 0, 0, 0.1711]]}}, "notes_on_the_results": {"notes": ["It was stopped before it finished."]}, "run_times": {"this_calculation": ["The learned potential PET-OMat, first guess at the structure, which DFT may not use (146 atoms): 31 s on 4 vCPUs (AMD EPYC).", "r²SCAN single point, 83 runs (146 atoms, spin-polarised): from 46 s (9 k-points) to 13 min (32 k-points, light settings) on 16 vCPUs, summing to 7.5 h.", "r²SCAN relaxation, 2 runs (146 atoms, spin-polarised, 7 steps): 4.0 min (32 k-points) and 4.7 min (50 k-points) on 16 vCPUs (AMD EPYC).", "r²SCAN+U single point, 79 runs (146 atoms, spin-polarised): from 43 s (9 k-points, light settings) to 23 min (32 k-points, light settings) on 16 vCPUs, summing to 13 h.", "r²SCAN+U search for the lowest filling of the orbitals (146 atoms, 4 k-points, spin-polarised, light settings): 47 min on 32 vCPUs (AMD EPYC).", "r²SCAN+U search for the lowest filling of the orbitals (146 atoms, 4 k-points, spin-polarised, light settings): 4.2 min on 16 vCPUs (Intel Xeon).", "r²SCAN+U single point, 2 runs (146 atoms, spin-polarised, light settings): 4.4 min (9 k-points) and 5.9 min (32 k-points) on 16 vCPUs.", "r²SCAN+U single point, 2 runs (146 atoms, 72 k-points, spin-polarised): 19 to 34 min each on 32 vCPUs (AMD EPYC).", "r²SCAN+U single point, with its SCF unconverged, 3 runs (146 atoms, 72 k-points, spin-polarised): 68 min to 4.3 h each on 32 vCPUs (Intel Xeon), summing to 7.5 h.", "r²SCAN+U single point, out of memory, 3 runs (146 atoms, 72 k-points, spin-polarised): 15 to 59 s each on 32 vCPUs, summing to 90 s.", "PBE0 single point, 2 runs (146 atoms, 4 k-points, spin-polarised): 2.8 to 4.1 h each on 32 vCPUs (AMD EPYC).", "PBEsol+U single point, 2 runs (146 atoms, 4 k-points, spin-polarised): 33 to 34 min each on 16 vCPUs (Intel Xeon).", "PBEsol+U search for the lowest filling of the orbitals, 2 runs (146 atoms, 4 k-points, spin-polarised, light settings): 20 to 25 min each on 32 vCPUs (AMD EPYC).", "PBEsol+U single point, 2 runs (146 atoms, 4 k-points, spin-polarised): 37 to 67 s each on 16 vCPUs.", "PBE0 single point, with its SCF unconverged, 4 runs (146 atoms, 4 k-points, spin-polarised): 7.8 to 14 min each on 32 vCPUs, summing to 48 min.", "PBE0 single point, unfinished (146 atoms, 4 k-points, spin-polarised): 10 h on 32 vCPUs (Intel Xeon).", "PBEsol+U single point, with its SCF unconverged (146 atoms, 4 k-points, spin-polarised): 4.5 min on 16 vCPUs (Intel Xeon).", "PBE0 relaxation, unfinished, 2 runs (146 atoms, 4 k-points, spin-polarised): 10 h each on 32 vCPUs (Intel Xeon).", "PBE0 relaxation, with its SCF unconverged (146 atoms, 4 k-points, spin-polarised): 27 min on 32 vCPUs (Intel Xeon).", "Together these used 1890 vCPU-hours."]}}